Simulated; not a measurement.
{"formula": "HfZrSnN", "space_group": "P-6m2", "property": "relaxed structure and formation energy", "method": {"name": "r²SCAN", "program": "dft", "known_error": "On compounds other than oxides and halides in our tests, it missed measured formation enthalpies by 0.06 eV per atom and volumes by 1.6% on average. Its competing phases and elements may have used any of our builds. Put on one zero, their energies agreed within 0.13 meV per atom in nine of ten, but about one magnetic run in fifty ended in another state."}, "notes": ["A learned potential took the relaxation's first steps, and DFT finished it. No distortion of lower symmetry was looked for, except any that an order of spins or orbitals brings, so the crystal may be unstable against one.", "The values with spin–orbit coupling rest on a further run, with no atom moved. All the others leave it out.", "The hull is built from a list of measured and predicted phases of these elements, in the same method. Most of those were relaxed by a learned potential and then loosely by DFT, which in a few left the potential's cell as it was.", "In our tests the cohesive energies of 22 transition metals missed by 0.4 eV per atom on average, and a compound carries its elements' errors in proportion.", "The states at the Fermi level are averaged over about 0.1 eV.", "A label such as Sn1 counts that element's sites, in the structure's order.", "Our list of phases has no other structure of this formula, so none was compared."], "structure": {"cell": {"a": 3.281, "c": 14.555}, "sites": [["Hf", "2g", 0, 0, 0.3374], ["Zr", "2h", "1/3", "2/3", 0.1657], ["Sn", "1a", 0, 0, 0], ["Sn", "1d", "1/3", "2/3", 0.5], ["N", "2i", "2/3", "1/3", 0.2562]], "relaxed_in": "r²SCAN", "before_relaxation": {"source": "a calculated one from the Open Quantum Materials Database", "space_group": "P-6m2", "cell": {"a": 3.294, "c": 14.61}, "sites": [["Hf", "2g", 0, 0, 0.3366], ["Zr", "2h", "1/3", "2/3", 0.165], ["Sn", "1a", 0, 0, 0], ["Sn", "1d", "1/3", "2/3", 0.5], ["N", "2i", "2/3", "1/3", 0.2559]]}}, "values": {"formation_energy_eV_per_atom": -1.16, "energy_above_hull_meV_per_atom": 97, "cohesive_energy_eV_per_atom": 6.19, "band_gap_eV": 0.0, "states_at_fermi_level_per_eV_per_atom": 0.41, "unenhanced_sommerfeld_coefficient_mJ_per_K2_per_mol_of_atoms": 0.96, "density_g_per_cm3": 9.85, "volume_Å3_per_atom": 16.96, "magnetic_order": "none", "formation_energy_with_spin_orbit_eV_per_atom": -1.16, "band_gap_with_spin_orbit_eV": 0.0, "states_at_fermi_level_with_spin_orbit_per_eV_per_atom": 0.4, "dimensions_of_bonding": 3, "is_polar": false, "nearest_neighbours_Å": {"Hf–N": 2.23, "Zr–N": 2.31, "Hf–Sn": 3.03, "Zr–Sn": 3.07}, "neighbours": {"Hf": "3 N at 2.23 Å, 3 Sn at 3.03 Å, 3 Zr at 3.14 Å and 6 Hf at 3.28 Å", "Zr": "3 N at 2.31 Å, 3 Sn at 3.07 Å, 3 Hf at 3.14 Å and 6 Zr at 3.28 Å", "Sn1": "6 Zr at 3.07 Å and 6 Sn at 3.28 Å [anticuboctahedron]", "Sn2": "6 Hf at 3.03 Å and 6 Sn at 3.28 Å [anticuboctahedron]", "N": "3 Hf at 2.23 Å and 3 Zr at 2.31 Å [NHf₃Zr₃ octahedron, angles 87 to 95°]"}, "lowest_mixture_of_other_formulas": [{"formula": "HfN", "space_group": "P6_3/mmc", "share_of_atoms": 0.5, "formation_energy_eV_per_atom": -1.918, "structure_is_from": "OQMD"}, {"formula": "Zr5Sn4", "space_group": "P6_3/mcm", "share_of_atoms": 0.375, "formation_energy_eV_per_atom": -0.65, "structure_is_from": "the Materials Project"}, {"formula": "ZrSn2", "space_group": "Fddd", "share_of_atoms": 0.125, "formation_energy_eV_per_atom": -0.434, "structure_is_from": "the Materials Project"}], "energy_above_that_mixture_meV_per_atom": 97}, "notes_on_the_results": {"notes": ["Through its 3 N, Hf shares edges with 3 Zr, and corners with 6 Hf (Hf–N–Hf 95°) and 3 Zr. Through its 3 N, Zr shares edges with 3 Hf, and corners with 3 Hf and 6 Zr (Zr–N–Zr 91°). That count leaves out Sn.", "The formation energy is relative to hcp Hf, ω-Zr (lower in r²SCAN than its usual form), grey Sn and N₂ molecules.", "The HfN in the mixture lies 39 meV per atom below a measured form, which is in space group Fm-3m (COD 1539063).", "No lower state came from starting with parallel or opposed spins."]}, "run_times": {"relaxation_and_ground_state": ["The learned potential PET-MAD, first guess at the structure, which DFT may not use (8 atoms): 18 s on 4 vCPUs (AMD EPYC).", "r²SCAN single point, 10 runs (8 atoms): from 8 s (324 k-points, light settings) to 20 s (363 k-points, spin-polarised, light settings) on 4 vCPUs, summing to 2.5 min.", "r²SCAN single point, 3 runs (16 atoms, spin-polarised, light settings): from 15 s (162 k-points) to 37 s (288 k-points) on 16 vCPUs (AMD EPYC), summing to 73 s.", "r²SCAN relaxation (8 atoms, 363 k-points, 6 steps): 19 s on 4 vCPUs (AMD EPYC).", "r²SCAN relaxation (8 atoms, 900 k-points, 5 steps): 9 s on 16 vCPUs (AMD EPYC).", "r²SCAN single point with band energies (8 atoms, 432 k-points, bands at 150 k-points): 24 s on 4 vCPUs (Intel Xeon).", "r²SCAN single point with density of states (8 atoms, 162 k-points, 1,296-point k-mesh for the density of states): 15 s on 4 vCPUs (AMD EPYC).", "r²SCAN+SOC single point with density of states (8 atoms, 162 k-points, 1,296-point k-mesh for the density of states): 22 s on 16 vCPUs (AMD EPYC).", "Together these used 43 vCPU-minutes."]}}